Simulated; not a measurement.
{"formula": "Cr3Mn", "space_group": "P4/mmm", "property": "magnetocrystalline anisotropy and orbital moments", "method": {"name": "r²SCAN with spin–orbit coupling, in the projected form, by second variation, summed by tetrahedra", "program": "dft", "known_error": "On 20 ferromagnetic metals in our tests, given their measured structures and orders, it had the measured easy direction for 16 and the anisotropy constant within a factor of two for 10, but another order can reverse its sign. r²SCAN has no unique form for spins that can tilt. On 60 random magnets with small cells, in the DFT code but with smearing, older PAW data and coarser k-meshes, the spin–orbit part in its multicollinear form, which we trust less, differed from the projected form's by a median of 21%, and had the other sign for 6. In the projected form, second variation came within 10% of self-consistent runs for 56 of the 58 of those that had both."}, "notes": ["The anisotropy is for 0 K, and includes the dipolar energy. We haven't tested the orbital moments against measurements.", "The remaining notes are on the crystal's structure and ground state.", "r²SCAN puts the magnetic metals Cr, Fe and Co too low in energy beside many of their compounds, so one that has been made can seem unstable, most of all where that element is among its competing phases.", "r²SCAN can give a metal moments that are too large, or that the real one lacks, and can choose the wrong order.", "r²SCAN's large moments on Cr made several metals' volumes over 5% too large in our tests."], "values": {"anisotropy_constant_MJ_per_m3": 0.074, "anisotropy_energy_meV_per_magnetic_atom": 0.0063, "easy_axis": "c", "direction_is_clear_of_the_k_point_error": true, "spin_magnetisation_T": 0.2, "orbital_moments_μB": {"spins along c": {"Cr1": -0.012, "Cr2": -0.012, "Mn": 0.006}, "spins along a": {"Cr1": -0.012, "Cr2": -0.012, "Mn": 0.006}}}, "structure": {"cell": {"a": 2.99, "c": 6.034}, "sites": [["Cr", "1a", 0, 0, 0], ["Cr", "2h", 0.5, 0.5, 0.2473], ["Mn", "1b", 0, 0, 0.5]], "relaxed_in": "r²SCAN", "starting_structure": "a calculated one from the Alexandria database"}, "ground_state": {"method": "r²SCAN", "program": "dft", "energy_above_hull_meV_per_atom": 23, "magnetic_order": "ferrimagnetic"}, "notes_on_the_results": {"notes": ["In the calculated order, spins are opposed in all of the Cr1–Cr2 pairs at 2.59 Å and in all of the Cr2–Mn pairs at 2.61 Å. An element's sites are numbered as they come in the structure. The real crystal's pattern can be another.", "Spin–orbit coupling is added to the collinear state by second variation. In r²SCAN the spin moments within atomic spheres are Cr1 2.70, Cr2 −2.65, Mn 3.62 μB. The magnetic atoms are taken to be those of Cr1, Cr2 and Mn.", "The easy axis is c. Spins at right angles to it, along a, cost 0.0063 meV per magnetic atom more, so K = 0.074 MJ/m³, to within about 0.010 from the k-points and how they are summed.", "In meV per magnetic atom, the energy along a less that along c is made of +0.0107 from spin–orbit coupling in second variation with smearing, +0.0003 from removing the smearing and −0.0048 from the dipolar fields between the atoms (without a sample's shape). Half the change in each element's spin–orbit energy is Cr +0.0076, Mn +0.0033. That splits what two elements cause together equally between them, and would add up to the first part if second order were exact.", "Orbital moments are means over a site's atoms, projected on orthogonalised (Löwdin) atomic orbitals, in second variation, and positive where parallel to the atom's spin.", "The anisotropy field 2|K|/M would be 0.95 T and the hardness 1.55, but no field, magnetic hardness or energy product is given as a value where μ₀M is under 0.2 T.", "The dipolar part is summed over the spin density of the run without spin–orbit coupling. It leaves out each atom's field on itself, taking an atom to be all the points that lie nearest to it. With touching spheres as the atoms, it would be −0.0050 meV per magnetic atom, in place of −0.0048.", "In its projected form, r²SCAN sees the spin density only along the direction that is being tested, so a tilt of the spins away from that direction has no exchange field.", "The finest k-mesh has 8,112 points. The directions' energies are summed on it by tetrahedra, which have no smearing but converge more slowly with the k-mesh. The density, the spin and orbital moments and the elements' shares have a Gaussian smearing of 0.1 eV. The PAW data and the cutoff, of 528 eV, are the defaults of the DFT code."]}, "run_times": {"this_property": ["r²SCAN single point (4 atoms, 1,014 k-points, spin-polarised): 11 s on 4 vCPUs (Intel Xeon).", "NumPy and SciPy, dipolar sum over the spin density: 1 s on 4 vCPUs (Intel Xeon).", "r²SCAN single point with force-theorem magnetic anisotropy, continued from the converged state (4 atoms, 1,014 k-points, 8,112-point k-mesh for the non-self-consistent bands, spin-polarised): 98 s on 4 vCPUs (Intel Xeon).", "Together these used 7.3 vCPU-minutes."]}}